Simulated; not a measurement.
{"formula": "Y3Au2", "space_group": "P4/mbm", "property": "surface energy and work function", "of": {"face": "(2 0 1)", "termination": "Au, with Y at 0.25 Å beneath it as cut"}, "method": {"name": "r²SCAN on a slab", "program": "dft", "known_error": "In our r²SCAN tests, work functions were 0.2 eV too low on average and up to 0.7 (37 faces of 16 crystals), and five elements' mean surface energies within 21% of measurement; compounds' are untested."}, "notes": ["The surface stress is rough: in our test on one face of a metal, it went from 0.8 to 1.9 N/m with the mesh and the thickness.", "The cut breaks 17.6 Y–Au (3.03 to 3.16 Å) and 11.0 Y–Y (3.60 to 3.83 Å) bonds per nm², for the two new faces together.", "The slab is bare and stoichiometric. A learned potential (PET-OMat) chose its cut and starting positions, from which r²SCAN relaxed it. A reconstruction may have been missed, and no other thickness was tried.", "The values leave out spin–orbit coupling."], "structure": {"cell": {"a": 8.124, "c": 3.829}, "sites": [["Y", "2a", 0, 0, 0], ["Y", "4h", 0.1614, 0.6614, 0.5], ["Au", "4g", 0.3657, 0.8657, 0]], "relaxed_in": "r²SCAN", "starting_structure": "a measured one from the Crystallography Open Database", "slab": {"atoms": 40, "thickness_A": 11.1, "surface_cell": {"a": 8.12, "b": 11.16, "gamma": 90.0}}}, "values": {"surface_energy_J_per_m2": 1.09, "work_function_eV": 3.28, "tensile_surface_stress_averaged_over_directions_N_per_m": 0.6, "outer_atoms_move_out_from_slab_middle_A": {"Au": -0.24}}, "ground_state": {"method": "r²SCAN", "program": "dft", "energy_above_hull_meV_per_atom": 48, "magnetic_order": "none"}, "run_times": {"this_property": ["The learned potential PET-OMat, first guess at the structure, which DFT may not use (10 atoms): 12 s on 4 vCPUs (AMD EPYC).", "The learned potential PET-OMat, screening and relaxations of candidate slabs, 3 runs (at most 112 atoms): from 30 s (1 face) to 2.3 min (10 faces) on 16 vCPUs (Intel Xeon), summing to 3.5 min.", "r²SCAN relaxation in a fixed cell, 5 runs (cell with vacuum): from 78 s (20 atoms, 50 k-points, 5 steps) to 2.2 min (30 atoms, 40 k-points, 4 steps) on 16 vCPUs (AMD EPYC), summing to 8.6 min.", "r²SCAN single point, 9 runs: from 21 s (10 atoms, 840 k-points) to 2.0 min (30 atoms, 75 k-points, cell with vacuum) on 16 vCPUs (AMD EPYC), summing to 8.9 min.", "Together these used 5.6 vCPU-hours.", "These runs were for 5 cuts of its faces together."]}}